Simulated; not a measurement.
{"material": "amorphous Ta₅₃Si₂₁Al₁₃Ti₁₃ oxide", "family": "optical oxide films and glasses", "design": {"base": "Ta", "second": "Al", "second_percent": 13, "third": "Ti", "third_percent": 13, "fourth": "Si", "fourth_percent": 21}, "nominal_atomic_percent": {"Al": 4.06, "O": 68.75, "Si": 6.56, "Ta": 16.56, "Ti": 4.06}, "method": "One cell of this glass, which learned potentials quenched from the melt and DFT then relaxed. One cell's values scatter about the glass's. Springs kept the hot anions from pairing. So fast a quench leaves more disorder than a real glass has, and the composition may really crystallise or unmix. VASP then calculated the cells in r²SCAN+rVV10 at one k-point, without spin. A learned potential proposes how the ions follow a strain or a field, and directions in which it slides are pinned. That can leave one cell's modulus a fifth too high. The moduli are Voigt's averages, an upper bound. Neighbours are counted within 1.32 times the cation's usual distance to its three nearest anions, and their means are over the cations. The mean bond length averages each kind of bond's median. The formation energy is from the elements' crystals and molecules, with no correction. The electrons' responses are plain r²SCAN's. The spectrum is of independent electrons on a finer mesh, with the empty bands raised by HSE06's shift. Tauc's line is fitted where α is 30,000 to 200,000 per cm, and no gap is given where it ends well below the cells' lowest transitions. The index is at 633 nm, from ε∞ in a finite field, with that spectrum's dispersion.", "check_against_measurements": {"summary": "Against measurements on dense films and bulk glasses of oxides and oxynitrides, this method's mean error, and its root-mean-square error in a change, were: density 1% low and 5% (45 cases); Young's modulus 18% low and 21% (29 cases); index 1% high and 3% (34 cases); dielectric constant κ 3% low and 37% (76 cases); Tauc gap 13% low and 23% (31 cases, and 1 with no value). Over amorphous materials of all sorts, they were 1% high and 2% for 50 bond lengths, and 1% high and 13% for 53 coordination numbers. No formation energy or thermal conductivity was compared.", "properties": {"density": {"bar": "met", "least_change_taken_as_resolved": "12%"}, "Young's modulus": {"bar": "missed, with an error in a change of 21% (23% among films), against a bar of 11% and 64% for predicting no change", "least_change_taken_as_resolved": "26%"}, "refractive index": {"bar": "missed, with an error in a change of 4.1% among films, against a bar of 3.5% and 19% for predicting no change", "least_change_taken_as_resolved": "7%"}, "dielectric constant κ": {"bar": "missed, with an error in a change of 37% (45% among films), against a bar of 15% and 90% for predicting no change", "least_change_taken_as_resolved": "57%"}, "Tauc gap": {"bar": "missed, with an error in a change of 23%, against a bar of 9% and 39% for predicting no change", "least_change_taken_as_resolved": "26%"}, "mean bond length": {"bar": "missed, with an error in a change of 2.7% among films, against a bar of 2% and 22% for predicting no change", "least_change_taken_as_resolved": "4%"}, "mean coordination number": {"bar": "missed, with an error in a change of 13% (15% among films), against a bar of 10% and 69% for predicting no change", "least_change_taken_as_resolved": "17%"}}}, "atoms_in_the_cell": {"Al": 4, "O": 66, "Si": 6, "Ta": 16, "Ti": 4}, "density_g_per_cm3": 5.432, "youngs_modulus_gpa": 73.262, "mean_coordination": 4.867, "mean_bond_length_angstrom": 1.855, "formation_energy_ev_per_atom": -3.041, "static_dielectric_constant": 11.594, "refractive_index": 1.903, "tauc_gap_ev": 4.531, "bulk_modulus_gpa": 54.806, "shear_modulus_gpa": 28.681, "electronic_dielectric_constant": 3.495, "hse06_gap_between_levels_at_gamma_ev": 4.288, "failures": [], "structure_from_the_learned_potential": {"cubic_cell_side_angstrom": 11.135, "positions_angstrom": {"Al": [[8.856, 2.76, 9.609], [10.671, 10.414, 10.997], [6.099, 6.57, 8.594], [3.534, 6.416, 1.695]], "O": [[5.343, 3.603, 5.704], [7.031, 8.381, 2.173], [9.615, 4.249, 0.764], [1.078, 5.304, 5.661], [7.143, 1.582, 6.879], [3.088, 9.006, 4.17], [1.941, 9.194, 1.502], [10.175, 7.968, 8.152], [6.813, 1.167, 4.325], [4.522, 0.644, 0.118], [6.591, 6.51, 10.246], [0.15, 0.541, 7.2], [7.859, 8.897, 5.315], [8.921, 10.126, 0.146], [9.474, 6.62, 5.949], [6.089, 2.658, 1.939], [5.868, 5.055, 7.815], [3.241, 2.278, 1.803], [0.336, 5.474, 10.595], [3.321, 4.859, 7.007], [8.21, 10.242, 7.84], [1.824, 3.468, 9.101], [10.167, 5.066, 3.654], [7.351, 7.507, 7.756], [5.019, 7.189, 5.438], [6.424, 0.022, 1.788], [10.628, 2.95, 9.91], [3.378, 4.786, 1.22], [2.551, 1.093, 8.269], [0.303, 5.941, 7.975], [8.245, 4.028, 6.173], [7.317, 6.405, 4.201], [5.06, 0.27, 8.726], [7.371, 4.987, 1.323], [0.258, 8.812, 10.706], [3.565, 7.487, 0.364], [1.812, 7.43, 9.476], [4.563, 2.782, 8.078], [1.938, 7.7, 6.634], [6.061, 9.745, 10.625], [0.237, 9.933, 3.645], [1.828, 4.051, 3.207], [0.441, 7.406, 4.386], [9.205, 1.974, 2.366], [4.163, 0.482, 3.422], [0.476, 3.045, 7.055], [0.258, 0.371, 9.822], [10.593, 9.13, 6.097], [4.556, 7.364, 8.368], [7.923, 2.334, 11.051], [4.226, 9.544, 6.631], [4.791, 6.975, 2.793], [1.053, 3.371, 0.869], [4.334, 0.937, 6.254], [3.406, 9.817, 9.975], [5.741, 9.707, 4.308], [8.372, 4.451, 9.433], [9.369, 7.021, 10.707], [10.995, 1.198, 4.295], [8.671, 10.468, 3.041], [8.978, 0.234, 5.741], [1.971, 6.693, 2.652], [2.045, 10.938, 5.429], [11.092, 0.151, 1.316], [7.737, 3.713, 3.797], [9.15, 1.555, 8.378]], "Si": [[11.025, 4.011, 11.11], [4.772, 10.64, 10.119], [4.77, 4.115, 7.192], [8.423, 0.643, 7.274], [4.115, 1.251, 7.847], [2.405, 3.635, 1.714]], "Ta": [[7.957, 3.145, 1.607], [0.154, 10.941, 5.505], [4.848, 1.294, 1.844], [1.556, 8.664, 3.203], [1.481, 4.485, 7.602], [8.106, 5.648, 10.837], [0.77, 1.691, 8.629], [0.851, 5.509, 3.878], [11.093, 7.136, 9.681], [8.654, 5.284, 4.827], [7.282, 9.788, 0.948], [6.038, 7.784, 3.83], [3.896, 10.678, 5.032], [3.834, 7.774, 6.755], [6.966, 2.753, 5.355], [8.63, 8.565, 7.025]], "Ti": [[7.606, 10.613, 4.445], [0.158, 7.359, 6.381], [10.206, 0.483, 2.758], [2.392, 8.584, 10.814]]}}, "structure_relaxed_by_dft": {"cubic_cell_side_angstrom": 11.054, "positions_angstrom": {"Al": [[8.749, 2.817, 9.502], [10.661, 10.365, 10.937], [6.09, 6.549, 8.601], [3.541, 6.321, 1.659]], "O": [[5.275, 3.667, 5.641], [6.989, 8.286, 2.183], [9.498, 4.239, 0.792], [1.086, 5.312, 5.65], [6.997, 1.559, 6.821], [3.041, 8.879, 4.16], [1.998, 9.119, 1.455], [10.12, 7.949, 8.093], [6.702, 1.128, 4.261], [4.489, 0.597, 0.071], [6.561, 6.544, 10.257], [0.112, 0.57, 7.139], [7.756, 8.789, 5.237], [8.924, 10.102, 0.167], [9.39, 6.564, 5.916], [5.959, 2.641, 1.951], [5.88, 5.027, 7.827], [3.149, 2.176, 1.738], [0.323, 5.446, 10.56], [3.342, 5.007, 7.005], [8.111, 10.18, 7.791], [1.831, 3.47, 9.07], [10.122, 4.977, 3.614], [7.324, 7.456, 7.735], [5.006, 7.106, 5.456], [6.375, 11.041, 1.775], [10.523, 2.943, 9.841], [3.352, 4.698, 1.162], [2.547, 1.067, 8.202], [0.23, 5.886, 7.941], [8.193, 3.92, 6.135], [7.284, 6.297, 4.177], [5.09, 0.301, 8.621], [7.269, 4.989, 1.367], [0.317, 8.774, 10.614], [3.648, 7.41, 0.342], [1.832, 7.305, 9.41], [4.468, 2.814, 7.986], [1.887, 7.669, 6.632], [6.093, 9.665, 10.515], [0.24, 9.879, 3.591], [1.893, 3.99, 3.234], [0.423, 7.338, 4.325], [9.095, 1.93, 2.259], [4.065, 0.395, 3.364], [0.545, 3.056, 6.981], [0.278, 0.389, 9.744], [10.464, 9.066, 6.02], [4.549, 7.342, 8.395], [7.762, 2.404, 10.909], [4.179, 9.431, 6.609], [4.757, 6.835, 2.811], [0.983, 3.34, 0.928], [4.313, 0.946, 6.167], [3.45, 9.689, 9.8], [5.662, 9.606, 4.284], [8.368, 4.547, 9.365], [9.328, 7.063, 10.737], [10.867, 1.222, 4.255], [8.619, 10.368, 2.975], [8.855, 0.235, 5.676], [1.959, 6.616, 2.58], [2.006, 10.835, 5.416], [0.082, 0.195, 1.312], [7.684, 3.649, 3.752], [9.036, 1.607, 8.278]], "Si": [[10.91, 3.987, 0.004], [4.801, 10.537, 9.987], [4.754, 4.161, 7.148], [8.303, 0.654, 7.213], [4.102, 1.26, 7.76], [2.38, 3.568, 1.709]], "Ta": [[7.811, 3.134, 1.591], [0.12, 10.861, 5.453], [4.772, 1.222, 1.812], [1.536, 8.582, 3.144], [1.498, 4.512, 7.58], [8.077, 5.666, 10.83], [0.785, 1.707, 8.562], [0.877, 5.451, 3.842], [11.007, 7.106, 9.634], [8.625, 5.189, 4.801], [7.288, 9.688, 0.951], [6.003, 7.677, 3.832], [3.86, 10.552, 5.011], [3.799, 7.647, 6.772], [6.859, 2.725, 5.296], [8.563, 8.52, 6.949]], "Ti": [[7.511, 10.518, 4.358], [0.141, 7.286, 6.344], [10.144, 0.501, 2.695], [2.457, 8.484, 10.704]]}}, "run_times": ["melt and quench on the learned potential PET-MAD-S 1.6 (with VASP's single points, to correct its pressure), 6 runs (96 to 99 atoms): 6,638 to 7,207 s each on 4 vCPUs (AMD EPYC).", "r²SCAN+rVV10 relaxation in VASP, 6 runs (96 to 99 atoms): 743 to 1,677 s each on 16 vCPUs (AMD EPYC, Intel Xeon).", "r²SCAN response to a field in VASP, 4 runs (96 to 99 atoms): 965 to 2,321 s each on 16 vCPUs (AMD EPYC, Intel Xeon).", "r²SCAN+rVV10 force constants in VASP, 4 runs (96 to 99 atoms): 542 to 884 s each on 16 vCPUs (AMD EPYC).", "r²SCAN+rVV10 elastic constants in VASP, 6 runs (96 to 99 atoms): 1,264 to 1,607 s each on 16 vCPUs (AMD EPYC).", "HSE06 levels in VASP, 4 runs (96 to 99 atoms): 148 to 257 s each on 16 vCPUs (AMD EPYC).", "r²SCAN optical spectrum in VASP, 4 runs (96 to 99 atoms): 462 to 820 s each on 16 vCPUs (AMD EPYC).", "r²SCAN response to a field in VASP (again, by damped steps, as the Born charges had missed their sum rule) (96 atoms): 2,369 s on 16 vCPUs (AMD EPYC)."]}